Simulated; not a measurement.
{"formula": "Zr5Pb3", "space_group": "P6_3/mcm", "property": "an error bar on a formation energy", "method": {"name": "BEEF-vdW's ensemble, starting from the crystal as relaxed in r²SCAN", "program": "VASP 6.6.1", "settings": {"compare": "elements"}, "run_in": "BEEF-vdW", "as_run": ["Energies in BEEF-vdW, by VASP. Each spread is one standard deviation over its ensemble of functionals, with the structures and densities held.", "The crystal was relaxed again in BEEF-vdW, without spin, as its ground state had no moments, and its volume grew by 1.8%."], "by_quantity": ["formation energy: BEEF-vdW, with its ensemble's spread"], "in_general": "The crystal, its elements and competing phases are relaxed in BEEF-vdW, which has an ensemble of variants (Wellendorff et al., 2012). All variants are GGAs with the same dispersion, so their spread misses shared errors. Of our 124 nonmagnetic compounds, 65% had a measured enthalpy within one spread. BEEF-vdW's formation enthalpies averaged 0.18 eV per atom too shallow for insulators, 0.12 for carbides, nitrides and borides, and about right for intermetallics. VASP gives the energies, their parts, forces and stresses, and ASE makes the ensemble's members from the parts. Our own scripts step the structures to their minima, take differences between phases, and work out the members' spread and shares."}, "notes": ["Energies in BEEF-vdW, by VASP. Each spread is one standard deviation over its ensemble of functionals, with the structures and densities held.", "It wasn't set against any competing phase."], "values": {"formation_energy_in_BEEF-vdW_in_eV_per_atom": -0.18, "spread_of_the_formation_energy_over_BEEF-vdW's_ensemble_in_eV_per_atom": 0.175}, "structure": {"cell": {"a": 8.626, "c": 5.863}, "sites": [["Zr", "4d", "1/3", "2/3", 0], ["Zr", "6g", 0.2478, 0, 0.25], ["Pb", "6g", 0.6099, 0, 0.25]], "relaxed_in": "r²SCAN", "starting_structure": "a measured one from the Crystallography Open Database"}, "notes_on_the_results": {"notes": ["The crystal was relaxed again in BEEF-vdW, without spin, as its ground state had no moments, and its volume grew by 1.8%.", "Formation energy: −0.180 eV per atom, with a spread of 0.175, from hcp Zr (space group P6_3/mmc) and fcc Pb (space group Fm-3m)."], "on_the_method": {"uncertainty_of_the_calculation": {"formation energy": "0.18 eV per atom"}}}, "run_times": {"this_calculation": ["VASP, BEEF-vdW single point, 2 runs (16 atoms): 86 s (36 k-points, light settings) and 5.1 min (175 k-points) on 32 vCPUs (AMD EPYC).", "The learned potential PET-OMat, finite-difference Hessian to precondition DFT's relaxation, 2 runs (16 atoms): 7 to 8 s each on 4 vCPUs (AMD EPYC).", "VASP, BEEF-vdW relaxation, 2 runs (16 atoms): 4.1 min (175 k-points, 3 steps) and 6.7 min (80 k-points, 4 steps) on 32 vCPUs.", "VASP, BEEF-vdW single point with its error ensemble (16 atoms, 175 k-points): 3.9 min on 32 vCPUs (AMD EPYC).", "VASP, BEEF-vdW single point with its error ensemble, 2 runs: 15 s (1 atom, 15×15×15 k-mesh) and 27 s (2 atoms, 3,179 k-points) on 16 vCPUs (AMD EPYC).", "Together these used 12 vCPU-hours."]}}